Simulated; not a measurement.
{"formula": "C15H15F3N2O2S", "space_group": "P-1", "property": "band gap", "method": {"name": "HSE06, without phonons or spin–orbit coupling, but for the values that name the coupling", "program": "dft", "known_error": ""}, "notes": ["HSE06's band edges were sought on its k-mesh, at points where the ground state's bands lie at or near their edges, and where its own levels pointed to a narrower gap. So a place that symmetry doesn't fix is usually taken from those bands, and is only rough.", "Coordinates of k are in the reciprocal axes of the conventional cell."], "structure": {"cell": {"a": 7.19, "b": 9.17, "c": 12.319, "alpha": 73.96, "beta": 88.47, "gamma": 69.01}, "sites": [["C", "2i", 0.0044, 0.3922, 0.1432], ["C", "2i", 0.005, 0.2182, 0.6768], ["C", "2i", 0.1158, 0.4886, 0.1632], ["C", "2i", 0.1185, 0.6978, 0.2421], ["C", "2i", 0.1311, 0.2265, 0.1335], ["C", "2i", 0.147, 0.13, 0.3498], ["C", "2i", 0.1821, 0.8023, 0.9134], ["C", "2i", 0.197, 0.5656, 0.8573], ["C", "2i", 0.2201, 0.1031, 0.2484], ["C", "2i", 0.2291, 0.0142, 0.4527], ["C", "2i", 0.3458, 0.412, 0.8423], ["C", "2i", 0.3773, 0.9578, 0.2514], ["C", "2i", 0.3852, 0.8702, 0.4543], ["C", "2i", 0.4599, 0.8417, 0.3536], ["C", "2i", 0.4651, 0.7401, 0.5636], ["H", "2i", 0.0172, 0.3077, 0.5999], ["H", "2i", 0.0265, 0.243, 0.349], ["H", "2i", 0.0662, 0.8565, 0.3469], ["H", "2i", 0.0873, 0.0763, 0.0386], ["H", "2i", 0.1544, 0.139, 0.7162], ["H", "2i", 0.1312, 0.7841, 0.1634], ["H", "2i", 0.1726, 0.0361, 0.5314], ["H", "2i", 0.2559, 0.2346, 0.0825], ["H", "2i", 0.2686, 0.6171, 0.2793], ["H", "2i", 0.2989, 0.3092, 0.8765], ["H", "2i", 0.3612, 0.4254, 0.752], ["H", "2i", 0.4316, 0.6423, 0.8702], ["H", "2i", 0.4355, 0.9359, 0.1729], ["H", "2i", 0.4169, 0.2703, 0.644], ["H", "2i", 0.4911, 0.3865, 0.8827], ["O", "2i", 0.0157, 0.6009, 0.2148], ["O", "2i", 0.289, 0.4645, 0.1397], ["N", "2i", 0.0116, 0.1671, 0.0746], ["N", "2i", 0.2811, 0.6727, 0.8736], ["S", "2i", 0.3057, 0.9101, 0.9484], ["F", "2i", 0.3379, 0.3463, 0.4339], ["F", "2i", 0.3734, 0.6294, 0.5816], ["F", "2i", 0.4365, 0.799, 0.6534]], "relaxed_in": "r²SCAN+rVV10", "starting_structure": "a measured one from the Crystallography Open Database"}, "values": {"band_gap_eV": 3.76, "gap_type": "indirect", "valence_top_at": "zone-boundary point k = (0.5, 0.5, 0.5)", "conduction_bottom_at": "Γ", "least_direct_gap_eV": 3.85, "least_direct_gap_at": "near k = (0.23, 0.23, −0.07)", "band_gap_with_spin_orbit_eV": 3.76}, "ground_state": {"method": "r²SCAN+rVV10", "program": "dft", "energy_above_hull_meV_per_atom": 235, "band_gap_eV": 2.97, "magnetic_order": "none"}, "notes_on_the_results": {"notes": ["Spin–orbit coupling doesn't change the gap in r²SCAN on this structure, and so is taken not to change HSE06's."]}, "run_times": {"this_property": ["HSE06 single point with band energies (76 atoms, 12 k-points, bands at 7 k-points): 67 s on 32 vCPUs (Intel Xeon).", "r²SCAN single point, 2 runs (76 atoms): 6 s (18 k-points) and 49 s (64 k-points) on 16 vCPUs.", "r²SCAN single point with band energies, 3 runs (76 atoms, 18 k-points): from 12 s (bands at 15 k-points) to 31 s (bands at 94 k-points) on 16 vCPUs (AMD EPYC), summing to 62 s.", "r²SCAN+SOC single point with band energies (76 atoms, 18 k-points, with a search for the band edges over many further k-points): 27 s on 16 vCPUs (AMD EPYC).", "Together these used 74 vCPU-minutes.", "Of these, the runs added for a study of the band edges with spin–orbit coupling (methods run: r²SCAN, r²SCAN+SOC) used 38 vCPU-minutes.", "A calculation may also rest on runs that weren't added for it."]}}